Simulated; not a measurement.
{"material": "monolayer α-In₂Se₃ (tetrahedral In down) on RuAl(110)", "family": "contacts to monolayer semiconductors", "design": {"channel": "tetra-down-In2Se3", "contact": "RuAl", "face": null}, "system": "monolayer α-In₂Se₃ (tetrahedral In down) on RuAl(110)", "channel": "α-In₂Se₃ (tetrahedral In down)", "contact": "RuAl", "contact_structure": "B2", "contact_face": "(110)", "method": "One unstrained sheet on a slab of the contact, relaxed in r²SCAN+rVV10 by our DFT code, with 0.1 eV of Gaussian smearing, from a structure that the learned potential PET-MAD had chosen and relaxed. The free sheet's HSE06 band edges, with spin–orbit shifts from r²SCAN in VASP, are placed by the electrostatic potential at the sheet's innermost atoms. The values are the cells' weighted mean.", "check_against_measurements": {"summary": "Against published spectra of 18 monolayers on clean conductors (such as those of Bruix et al.), hole barriers were 0.20 eV off (root mean square, and 0.64 at worst), and the change from one channel to another 0.13 eV off, while three monolayer transistors' electron barriers (Xing et al. and Liu et al.) were 0.16 to 0.63 eV under the calculated ones. The change from one contact to another is much less sure: in those spectra it was 0.23 eV off, no better than predicting no change (0.20), and in devices, mostly of thicker flakes that were calculated as one sheet, it was 0.34 eV off against 0.42, a gain that rests on one laboratory's series, with only 5 of 14 large calculated changes measured at half their size or more. One more measured contact gave no result, as its relaxation didn't settle. A later comparison, with one spectrum each of MoSSe, WSSe, PtTe₂, phosphorene, arsenene and PbI₂ (such as that of Sakano et al.), was worse: their hole barriers were 0.38 eV off (0.73 for phosphorene), and a change of channel 0.41 eV, against 0.73 for predicting none. Beyond those, only the dichalcogenides of Mo and W, PtSe₂, InSe and GaSe were compared. The other properties, the metallic compounds and most of the other contacts weren't.", "properties": {"electron barrier": {"bar": "missed, with an error of 0.23 eV in a change of contact in spectra, against 0.20 for predicting no change, though it met the bar in devices and, over all the spectra, for a change of channel", "least_change_taken_as_resolved": "0.45 eV"}, "hole barrier": {"bar": "missed, with an error of 0.23 eV in a change of contact in spectra, against 0.20 for predicting no change, though it met the bar in devices and, over all the spectra, for a change of channel", "least_change_taken_as_resolved": "0.45 eV"}}, "failed": {"a barrier's change between two contacts, against spectra": "an error in a change of 0.23 eV, against a bar of 0.40 and 0.20 for predicting no change, though it beat that against devices"}}, "limits": "This is an ideal, clean and static contact to an undoped sheet, unlike a metal that is evaporated straight onto one. The free sheet's edges are moved rigidly, which leaves out the contact's screening of the gap and the mixing of their states. Barriers read from transistors can be far lower. Only pure Fe, Co and Ni have spin, and no charge density wave is looked for, though a contact's free top layer can relax into one. The sheet can shift one thin slab's work function by up to about 0.3 eV.", "notes": ["its edges are moved with the potential at its middle, so once carriers enter a band that lies on one side, the barriers can be off by about 0.3 eV"], "caution": "Some of these results are doubtful; see the notes after them.", "definitions": "The electron barrier is the sheet's conduction edge less the Fermi level, and the hole barrier the Fermi level less its valence edge. The spacing is between the two facing planes of atoms. The work of separation parts the two without letting either relax.", "free_sheet": {"structure": "α", "lattice_A": [4.028, 4.028], "ionisation_energy_eV": 5.498, "electron_affinity_eV": 3.96}, "values": {"electron_barrier_eV": 0.132, "hole_barrier_eV": 1.405, "work_function_of_slab_underside_eV": 4.829, "vacuum_level_change_on_adding_sheet_eV": 0.31, "rigid_work_of_separation_J_per_m2": 2.957, "spacing_between_outer_planes_A": 2.129}, "cells": [{"contact_thickness": "5 planes", "contact_strains": [0.0418, -0.0431], "area_A2": 112.4, "weight": 0.5, "values": {"electron_barrier_eV": 0.081, "hole_barrier_eV": 1.457, "work_function_of_slab_underside_eV": 4.827, "vacuum_level_change_on_adding_sheet_eV": 0.256, "rigid_work_of_separation_J_per_m2": 3.093, "spacing_between_outer_planes_A": 2.107}, "largest_force_eV_per_A": 0.039, "structure_from_learned_potential": {"cell_A": [[0.0, 6.976, 0.0], [-16.111, 0.0, 0.0], [0.0, 0.0, 32.051]], "symbols": ["Se", "In", "Se", "In", "Se", "Se", "In", "Se", "In", "Se", "Se", "In", "Se", "In", "Se", "Se", "In", "Se", "In", "Se", "Se", "In", "Se", "In", "Se", "Se", "In", "Se", "In", "Se", "Se", "In", "Se", "In", "Se", "Se", "In", "Se", "In", "Se", "Ru", "Ru", "Ru", "Ru", "Ru", "Ru", "Ru", "Ru", "Ru", "Al", "Al", "Al", "Al", "Al", "Al", "Al", "Al", "Al", "Ru", "Ru", "Ru", "Ru", "Ru", "Ru", "Ru", "Ru", "Ru", "Al", "Al", "Al", "Al", "Al", "Al", "Al", "Al", "Al", "Ru", "Ru", "Ru", "Ru", "Ru", "Ru", "Ru", "Ru", "Ru", "Al", "Al", "Al", "Al", "Al", "Al", "Al", "Al", "Al", "Ru", "Ru", "Ru", "Ru", "Ru", "Ru", "Ru", "Ru", "Ru", "Al", "Al", "Al", "Al", "Al", "Al", "Al", "Al", "Al", "Ru", "Ru", "Ru", "Ru", "Ru", "Ru", "Ru", "Ru", "Ru", "Al", "Al", "Al", "Al", "Al", "Al", "Al", "Al", "Al"], "positions_A": [[-21.194, 5.064, 17.45], [-20.205, 7.964, 18.218], [-20.85, 9.457, 20.385], [-17.934, 8.046, 22.786], [-20.179, 6.99, 23.609], [-23.111, 8.188, 17.473], [-22.881, 10.602, 19.273], [-22.595, 12.948, 20.793], [-20.078, 11.672, 22.185], [-22.195, 10.634, 23.659], [-15.815, 5.544, 17.461], [-15.605, 7.8, 19.122], [-16.005, 9.182, 21.447], [-14.272, 8.06, 23.568], [-16.418, 6.846, 24.596], [-17.794, 9.051, 17.938], [-18.374, 11.651, 18.028], [-18.482, 12.937, 20.367], [-16.135, 11.461, 23.366], [-18.467, 10.425, 23.897], [-12.401, 5.769, 17.237], [-12.637, 7.552, 19.705], [-12.328, 9.199, 21.984], [-10.395, 8.164, 23.564], [-12.252, 6.916, 24.994], [-14.095, 9.66, 17.33], [-13.398, 11.133, 19.746], [-14.212, 12.587, 21.878], [-12.427, 11.506, 23.88], [-14.464, 10.292, 25.051], [-8.714, 4.779, 17.852], [-8.605, 6.987, 19.523], [-8.608, 9.354, 20.89], [-6.181, 8.218, 22.592], [-8.063, 7.092, 24.202], [-10.802, 8.584, 17.405], [-10.554, 10.681, 19.453], [-10.428, 12.946, 21.229], [-8.326, 11.803, 22.814], [-10.041, 10.598, 24.599], [0.057, -0.09, 15.445], [-1.77, 2.25, 15.493], [-5.393, 0.122, 15.963], [-3.554, 4.691, 15.57], [-7.119, 2.321, 15.359], [-10.795, 0.0, 15.5], [-8.893, 4.67, 15.479], [-12.476, 2.321, 15.572], [-14.253, 4.614, 15.694], [-13.447, 0.042, 15.308], [-15.343, 2.285, 15.284], [-2.664, -0.004, 15.345], [-0.97, 4.614, 15.312], [-4.402, 2.357, 15.307], [-8.148, 0.005, 15.354], [-6.315, 4.658, 15.298], [-9.754, 2.366, 15.325], [-11.517, 4.591, 15.304], [-14.321, 1.163, 13.308], [0.0, 3.488, 13.308], [-3.58, 1.163, 13.308], [-1.79, 5.814, 13.308], [-5.37, 3.488, 13.308], [-8.951, 1.163, 13.308], [-7.161, 5.814, 13.308], [-10.741, 3.488, 13.308], [-12.531, 5.814, 13.308], [-11.636, 1.163, 13.331], [-13.426, 3.488, 13.331], [-0.895, 1.163, 13.331], [-15.216, 5.814, 13.331], [-2.685, 3.488, 13.331], [-6.266, 1.163, 13.331], [-4.475, 5.814, 13.331], [-8.056, 3.488, 13.331], [-9.846, 5.814, 13.331], [-12.531, 2.326, 11.201], [-14.321, 4.651, 11.201], [-1.79, 2.326, 11.201], [-16.111, 0.0, 11.201], [-3.58, 4.651, 11.201], [-7.161, 2.326, 11.201], [-5.37, 0.0, 11.201], [-8.951, 4.651, 11.201], [-10.741, 0.0, 11.201], [-9.846, 2.326, 11.199], [-11.636, 4.651, 11.199], [-15.216, 2.326, 11.199], [-13.426, 0.0, 11.199], [-0.895, 4.651, 11.199], [-4.475, 2.326, 11.199], [-2.685, 0.0, 11.199], [-6.266, 4.651, 11.199], [-8.056, 6.976, 11.199], [-10.741, 3.488, 9.1], [-12.531, 5.814, 9.1], [-16.111, 3.488, 9.1], [-14.321, 1.163, 9.1], [-1.79, 5.814, 9.1], [-5.37, 3.488, 9.1], [-3.58, 1.163, 9.1], [-7.161, 5.814, 9.1], [-8.951, 1.163, 9.1], [-8.056, 3.488, 9.089], [-9.846, 5.814, 9.089], [-13.426, 3.488, 9.089], [-11.636, 1.163, 9.089], [-15.216, 5.814, 9.089], [-2.685, 3.488, 9.089], [-0.895, 1.163, 9.089], [-4.475, 5.814, 9.089], [-6.266, 1.163, 9.089], [-8.951, 4.651, 7.0], [-10.741, 0.0, 7.0], [-14.321, 4.651, 7.0], [-12.531, 2.326, 7.0], [0.0, 0.0, 7.0], [-3.58, 4.651, 7.0], [-1.79, 2.326, 7.0], [-5.37, 0.0, 7.0], [-7.161, 2.326, 7.0], [-6.266, 4.651, 7.006], [-8.056, 0.0, 7.006], [-11.636, 4.651, 7.006], [-9.846, 2.326, 7.006], [-13.426, 0.0, 7.006], [-0.895, 4.651, 7.006], [-15.216, 2.326, 7.006], [-2.685, 6.976, 7.006], [-4.475, 2.326, 7.006]]}, "structure_after_dft": {"cell_A": [[0.0, 6.976, 0.0], [-16.111, 0.0, 0.0], [0.0, 0.0, 32.051]], "symbols": ["Se", "In", "Se", "In", "Se", "Se", "In", "Se", "In", "Se", "Se", "In", "Se", "In", "Se", "Se", "In", "Se", "In", "Se", "Se", "In", "Se", "In", "Se", "Se", "In", "Se", "In", "Se", "Se", "In", "Se", "In", "Se", "Se", "In", "Se", "In", "Se", "Ru", "Ru", "Ru", "Ru", "Ru", "Ru", "Ru", "Ru", "Ru", "Al", "Al", "Al", "Al", "Al", "Al", "Al", "Al", "Al", "Ru", "Ru", "Ru", "Ru", "Ru", "Ru", "Ru", "Ru", "Ru", "Al", "Al", "Al", "Al", "Al", "Al", "Al", "Al", "Al", "Ru", "Ru", "Ru", "Ru", "Ru", "Ru", "Ru", "Ru", "Ru", "Al", "Al", "Al", "Al", "Al", "Al", "Al", "Al", "Al", "Ru", "Ru", "Ru", "Ru", "Ru", "Ru", "Ru", "Ru", "Ru", "Al", "Al", "Al", "Al", "Al", "Al", "Al", "Al", "Al", "Ru", "Ru", "Ru", "Ru", "Ru", "Ru", "Ru", "Ru", "Ru", "Al", "Al", "Al", "Al", "Al", "Al", "Al", "Al", "Al"], "positions_A": [[-21.296, 5.029, 17.434], [-20.083, 7.767, 18.312], [-20.889, 9.519, 20.344], [-18.238, 8.599, 23.399], [-20.455, 7.29, 23.581], [-23.096, 8.18, 17.548], [-22.993, 10.619, 19.14], [-22.996, 12.985, 20.741], [-20.345, 11.99, 22.108], [-22.18, 10.823, 23.72], [-15.895, 5.597, 17.49], [-15.744, 7.683, 19.508], [-16.519, 9.366, 21.536], [-14.508, 8.55, 23.352], [-16.448, 7.5, 24.984], [-17.678, 8.992, 18.003], [-18.426, 11.504, 17.944], [-18.802, 13.005, 20.115], [-16.242, 12.116, 23.821], [-18.619, 11.106, 24.088], [-12.403, 5.659, 17.337], [-12.821, 7.631, 19.41], [-12.615, 9.713, 21.395], [-10.479, 8.535, 22.949], [-12.34, 7.383, 24.47], [-14.079, 9.627, 17.32], [-14.783, 10.988, 19.899], [-14.831, 13.047, 21.78], [-12.481, 12.032, 23.172], [-14.244, 10.788, 24.832], [-8.848, 4.887, 17.809], [-8.912, 7.203, 19.268], [-8.729, 9.482, 20.817], [-6.41, 8.537, 22.364], [-8.255, 7.495, 24.044], [-10.85, 8.603, 17.571], [-10.906, 10.881, 19.37], [-10.94, 13.245, 20.948], [-8.208, 12.11, 22.9], [-10.205, 10.943, 24.132], [0.027, -0.046, 15.458], [-1.767, 2.264, 15.517], [-5.297, 0.092, 15.947], [-3.556, 4.684, 15.583], [-7.119, 2.286, 15.431], [-10.808, -0.008, 15.615], [-8.933, 4.656, 15.474], [-12.444, 2.321, 15.546], [-14.25, 4.65, 15.77], [-13.443, 0.04, 15.306], [-15.327, 2.312, 15.296], [-2.664, -0.017, 15.365], [-0.959, 4.611, 15.302], [-4.402, 2.356, 15.337], [-8.127, -0.006, 15.345], [-6.339, 4.654, 15.312], [-9.759, 2.334, 15.344], [-11.542, 4.604, 15.282], [-14.321, 1.163, 13.314], [0.0, 3.488, 13.314], [-3.58, 1.163, 13.314], [-1.79, 5.814, 13.314], [-5.37, 3.488, 13.314], [-8.951, 1.163, 13.314], [-7.161, 5.814, 13.314], [-10.741, 3.488, 13.314], [-12.531, 5.814, 13.314], [-11.636, 1.163, 13.382], [-13.426, 3.488, 13.382], [-0.895, 1.163, 13.382], [-15.216, 5.814, 13.382], [-2.685, 3.488, 13.382], [-6.266, 1.163, 13.382], [-4.475, 5.814, 13.382], [-8.056, 3.488, 13.382], [-9.846, 5.814, 13.382], [-12.531, 2.326, 11.255], [-14.321, 4.651, 11.255], [-1.79, 2.326, 11.255], [-16.111, 0.0, 11.255], [-3.58, 4.651, 11.255], [-7.161, 2.326, 11.255], [-5.37, 0.0, 11.255], [-8.951, 4.651, 11.255], [-10.741, 0.0, 11.255], [-9.846, 2.326, 11.212], [-11.636, 4.651, 11.212], [-15.216, 2.326, 11.212], [-13.426, 0.0, 11.212], [-0.895, 4.651, 11.212], [-4.475, 2.326, 11.212], [-2.685, 0.0, 11.212], [-6.266, 4.651, 11.212], [-8.056, 6.976, 11.212], [-10.741, 3.488, 9.127], [-12.531, 5.814, 9.127], [-16.111, 3.488, 9.127], [-14.321, 1.163, 9.127], [-1.79, 5.814, 9.127], [-5.37, 3.488, 9.127], [-3.58, 1.163, 9.127], [-7.161, 5.814, 9.127], [-8.951, 1.163, 9.127], [-8.056, 3.488, 9.154], [-9.846, 5.814, 9.154], [-13.426, 3.488, 9.154], [-11.636, 1.163, 9.154], [-15.216, 5.814, 9.154], [-2.685, 3.488, 9.154], [-0.895, 1.163, 9.154], [-4.475, 5.814, 9.154], [-6.266, 1.163, 9.154], [-8.951, 4.651, 7.046], [-10.741, 0.0, 7.046], [-14.321, 4.651, 7.046], [-12.531, 2.326, 7.046], [0.0, 0.0, 7.046], [-3.58, 4.651, 7.046], [-1.79, 2.326, 7.046], [-5.37, 0.0, 7.046], [-7.161, 2.326, 7.046], [-6.266, 4.651, 7.035], [-8.056, 0.0, 7.035], [-11.636, 4.651, 7.035], [-9.846, 2.326, 7.035], [-13.426, 0.0, 7.035], [-0.895, 4.651, 7.035], [-15.216, 2.326, 7.035], [-2.685, 6.976, 7.035], [-4.475, 2.326, 7.035]]}}, {"contact_thickness": "6 planes", "contact_strains": [0.0418, -0.0431], "area_A2": 112.4, "weight": 0.5, "values": {"electron_barrier_eV": 0.184, "hole_barrier_eV": 1.354, "work_function_of_slab_underside_eV": 4.83, "vacuum_level_change_on_adding_sheet_eV": 0.363, "rigid_work_of_separation_J_per_m2": 2.82, "spacing_between_outer_planes_A": 2.15}, "largest_force_eV_per_A": 0.022, "structure_from_learned_potential": {"cell_A": [[0.0, 6.976, 0.0], [-16.111, 0.0, 0.0], [0.0, 0.0, 34.153]], "symbols": ["Se", "In", "Se", "In", "Se", "Se", "In", "Se", "In", "Se", "Se", "In", "Se", "In", "Se", "Se", "In", "Se", "In", "Se", "Se", "In", "Se", "In", "Se", "Se", "In", "Se", "In", "Se", "Se", "In", "Se", "In", "Se", "Se", "In", "Se", "In", "Se", "Ru", "Ru", "Ru", "Ru", "Ru", "Ru", "Ru", "Ru", "Ru", "Al", "Al", "Al", "Al", "Al", "Al", "Al", "Al", "Al", "Ru", "Ru", "Ru", "Ru", "Ru", "Ru", "Ru", "Ru", "Ru", "Al", "Al", "Al", "Al", "Al", "Al", "Al", "Al", "Al", "Ru", "Ru", "Ru", "Ru", "Ru", "Ru", "Ru", "Ru", "Ru", "Al", "Al", "Al", "Al", "Al", "Al", "Al", "Al", "Al", "Ru", "Ru", "Ru", "Ru", "Ru", "Ru", "Ru", "Ru", "Ru", "Al", "Al", "Al", "Al", "Al", "Al", "Al", "Al", "Al", "Ru", "Ru", "Ru", "Ru", "Ru", "Ru", "Ru", "Ru", "Ru", "Al", "Al", "Al", "Al", "Al", "Al", "Al", "Al", "Al", "Ru", "Ru", "Ru", "Ru", "Ru", "Ru", "Ru", "Ru", "Ru", "Al", "Al", "Al", "Al", "Al", "Al", "Al", "Al", "Al"], "positions_A": [[-18.155, 1.829, 20.068], [-18.437, 4.5, 20.116], [-18.584, 5.976, 22.397], [-16.131, 5.165, 25.347], [-18.375, 4.131, 26.112], [-21.205, 5.526, 19.553], [-20.537, 7.758, 21.158], [-20.446, 9.762, 23.005], [-18.311, 8.809, 24.87], [-20.288, 7.478, 26.032], [-14.197, 2.66, 19.506], [-13.732, 3.732, 22.054], [-14.594, 5.979, 23.329], [-12.098, 4.996, 25.75], [-14.342, 4.022, 26.879], [-15.88, 5.713, 19.604], [-16.352, 7.385, 21.716], [-15.947, 9.488, 23.23], [-14.264, 8.664, 25.624], [-16.482, 7.53, 26.45], [-10.854, 1.762, 19.492], [-10.832, 4.143, 21.495], [-10.597, 6.002, 23.702], [-8.357, 4.932, 25.397], [-10.099, 3.931, 27.152], [-12.416, 5.796, 19.406], [-12.334, 7.563, 22.009], [-12.159, 9.476, 24.164], [-10.411, 8.511, 26.053], [-12.453, 7.269, 27.144], [-6.707, 1.994, 20.003], [-6.809, 4.145, 21.576], [-6.175, 6.39, 22.918], [-4.306, 5.206, 24.647], [-6.034, 4.026, 26.336], [-8.79, 5.157, 20.005], [-8.762, 7.614, 21.501], [-8.362, 9.97, 23.461], [-6.235, 8.783, 24.872], [-8.076, 7.383, 26.413], [0.044, -0.073, 17.532], [-1.832, 2.244, 17.66], [-5.345, -0.042, 17.572], [-3.577, 4.665, 17.752], [-7.07, 2.276, 17.639], [-10.801, 0.039, 17.644], [-8.916, 4.701, 17.624], [-12.544, 2.337, 17.72], [-14.312, 4.629, 17.906], [-13.445, 0.037, 17.434], [-15.358, 2.294, 17.423], [-2.687, -0.035, 17.464], [-0.979, 4.6, 17.447], [-4.458, 2.321, 17.472], [-8.046, 0.009, 17.461], [-6.329, 4.601, 17.458], [-9.682, 2.373, 17.46], [-11.555, 4.618, 17.438], [-14.321, 1.163, 15.43], [0.0, 3.488, 15.43], [-3.58, 1.163, 15.43], [-1.79, 5.814, 15.43], [-5.37, 3.488, 15.43], [-8.951, 1.163, 15.43], [-7.161, 5.814, 15.43], [-10.741, 3.488, 15.43], [-12.531, 5.814, 15.43], [-11.636, 1.163, 15.464], [-13.426, 3.488, 15.464], [-0.895, 1.163, 15.464], [-15.216, 5.814, 15.464], [-2.685, 3.488, 15.464], [-6.266, 1.163, 15.464], [-4.475, 5.814, 15.464], [-8.056, 3.488, 15.464], [-9.846, 5.814, 15.464], [-12.531, 2.326, 13.338], [-14.321, 4.651, 13.338], [-1.79, 2.326, 13.338], [-16.111, 0.0, 13.338], [-3.58, 4.651, 13.338], [-7.161, 2.326, 13.338], [-5.37, 0.0, 13.338], [-8.951, 4.651, 13.338], [-10.741, 0.0, 13.338], [-9.846, 2.326, 13.311], [-11.636, 4.651, 13.311], [-15.216, 2.326, 13.311], [-13.426, 0.0, 13.311], [-0.895, 4.651, 13.311], [-4.475, 2.326, 13.311], [-2.685, 0.0, 13.311], [-6.266, 4.651, 13.311], [-8.056, 6.976, 13.311], [-10.741, 3.488, 11.196], [-12.531, 5.814, 11.196], [-16.111, 3.488, 11.196], [-14.321, 1.163, 11.196], [-1.79, 5.814, 11.196], [-5.37, 3.488, 11.196], [-3.58, 1.163, 11.196], [-7.161, 5.814, 11.196], [-8.951, 1.163, 11.196], [-8.056, 3.488, 11.229], [-9.846, 5.814, 11.229], [-13.426, 3.488, 11.229], [-11.636, 1.163, 11.229], [-15.216, 5.814, 11.229], [-2.685, 3.488, 11.229], [-0.895, 1.163, 11.229], [-4.475, 5.814, 11.229], [-6.266, 1.163, 11.229], [-8.951, 4.651, 9.114], [-10.741, 0.0, 9.114], [-14.321, 4.651, 9.114], [-12.531, 2.326, 9.114], [0.0, 0.0, 9.114], [-3.58, 4.651, 9.114], [-1.79, 2.326, 9.114], [-5.37, 0.0, 9.114], [-7.161, 2.326, 9.114], [-6.266, 4.651, 9.082], [-8.056, 0.0, 9.082], [-11.636, 4.651, 9.082], [-9.846, 2.326, 9.082], [-13.426, 0.0, 9.082], [-0.895, 4.651, 9.082], [-15.216, 2.326, 9.082], [-2.685, 6.976, 9.082], [-4.475, 2.326, 9.082], [-7.161, 5.814, 7.0], [-8.951, 1.163, 7.0], [-12.531, 5.814, 7.0], [-10.741, 3.488, 7.0], [-14.321, 1.163, 7.0], [-1.79, 5.814, 7.0], [-16.111, 3.488, 7.0], [-3.58, 1.163, 7.0], [-5.37, 3.488, 7.0], [-4.475, 5.814, 7.016], [-6.266, 1.163, 7.016], [-9.846, 5.814, 7.016], [-8.056, 3.488, 7.016], [-11.636, 1.163, 7.016], [-15.216, 5.814, 7.016], [-13.426, 3.488, 7.016], [-0.895, 1.163, 7.016], [-2.685, 3.488, 7.016]]}, "structure_after_dft": {"cell_A": [[0.0, 6.976, 0.0], [-16.111, 0.0, 0.0], [0.0, 0.0, 34.153]], "symbols": ["Se", "In", "Se", "In", "Se", "Se", "In", "Se", "In", "Se", "Se", "In", "Se", "In", "Se", "Se", "In", "Se", "In", "Se", "Se", "In", "Se", "In", "Se", "Se", "In", "Se", "In", "Se", "Se", "In", "Se", "In", "Se", "Se", "In", "Se", "In", "Se", "Ru", "Ru", "Ru", "Ru", "Ru", "Ru", "Ru", "Ru", "Ru", "Al", "Al", "Al", "Al", "Al", "Al", "Al", "Al", "Al", "Ru", "Ru", "Ru", "Ru", "Ru", "Ru", "Ru", "Ru", "Ru", "Al", "Al", "Al", "Al", "Al", "Al", "Al", "Al", "Al", "Ru", "Ru", "Ru", "Ru", "Ru", "Ru", "Ru", "Ru", "Ru", "Al", "Al", "Al", "Al", "Al", "Al", "Al", "Al", "Al", "Ru", "Ru", "Ru", "Ru", "Ru", "Ru", "Ru", "Ru", "Ru", "Al", "Al", "Al", "Al", "Al", "Al", "Al", "Al", "Al", "Ru", "Ru", "Ru", "Ru", "Ru", "Ru", "Ru", "Ru", "Ru", "Al", "Al", "Al", "Al", "Al", "Al", "Al", "Al", "Al", "Ru", "Ru", "Ru", "Ru", "Ru", "Ru", "Ru", "Ru", "Ru", "Al", "Al", "Al", "Al", "Al", "Al", "Al", "Al", "Al"], "positions_A": [[-18.194, 1.936, 20.116], [-18.466, 4.561, 20.178], [-18.672, 6.101, 22.515], [-16.21, 5.391, 25.93], [-18.582, 4.433, 26.49], [-21.176, 5.632, 19.562], [-20.481, 7.79, 21.289], [-20.838, 9.972, 22.922], [-18.192, 8.949, 25.674], [-20.407, 7.656, 25.991], [-14.11, 2.635, 19.44], [-14.725, 4.219, 22.017], [-14.666, 6.329, 23.937], [-12.492, 5.349, 25.405], [-14.246, 4.074, 27.022], [-15.921, 5.596, 19.592], [-16.078, 7.824, 21.661], [-16.49, 9.706, 23.787], [-14.505, 8.827, 25.531], [-16.385, 7.738, 27.151], [-10.8, 1.8, 19.7], [-10.754, 4.203, 21.467], [-10.601, 6.53, 23.073], [-8.432, 5.491, 24.82], [-10.253, 4.347, 26.415], [-12.42, 5.733, 19.46], [-12.897, 7.764, 21.662], [-12.488, 10.059, 23.458], [-10.45, 9.009, 25.107], [-12.29, 7.748, 26.573], [-6.667, 1.954, 19.95], [-6.726, 4.212, 21.401], [-6.622, 6.52, 22.865], [-4.208, 5.333, 24.589], [-6.283, 4.406, 26.056], [-8.752, 5.315, 19.894], [-8.706, 7.7, 21.385], [-8.703, 10.039, 23.023], [-6.312, 9.03, 24.872], [-8.291, 7.821, 26.136], [0.018, -0.067, 17.556], [-1.87, 2.269, 17.644], [-5.353, -0.02, 17.546], [-3.598, 4.694, 17.776], [-7.07, 2.265, 17.617], [-10.799, -0.003, 17.764], [-8.943, 4.714, 17.569], [-12.448, 2.324, 17.648], [-14.259, 4.641, 17.862], [-13.446, 0.046, 17.437], [-15.386, 2.297, 17.441], [-2.659, -0.031, 17.482], [-0.992, 4.591, 17.462], [-4.448, 2.344, 17.481], [-8.061, 0.023, 17.479], [-6.338, 4.617, 17.467], [-9.714, 2.351, 17.5], [-11.56, 4.617, 17.419], [-14.321, 1.163, 15.444], [0.0, 3.488, 15.444], [-3.58, 1.163, 15.444], [-1.79, 5.814, 15.444], [-5.37, 3.488, 15.444], [-8.951, 1.163, 15.444], [-7.161, 5.814, 15.444], [-10.741, 3.488, 15.444], [-12.531, 5.814, 15.444], [-11.636, 1.163, 15.483], [-13.426, 3.488, 15.483], [-0.895, 1.163, 15.483], [-15.216, 5.814, 15.483], [-2.685, 3.488, 15.483], [-6.266, 1.163, 15.483], [-4.475, 5.814, 15.483], [-8.056, 3.488, 15.483], [-9.846, 5.814, 15.483], [-12.531, 2.326, 13.359], [-14.321, 4.651, 13.359], [-1.79, 2.326, 13.359], [-16.111, 0.0, 13.359], [-3.58, 4.651, 13.359], [-7.161, 2.326, 13.359], [-5.37, 0.0, 13.359], [-8.951, 4.651, 13.359], [-10.741, 0.0, 13.359], [-9.846, 2.326, 13.344], [-11.636, 4.651, 13.344], [-15.216, 2.326, 13.344], [-13.426, 0.0, 13.344], [-0.895, 4.651, 13.344], [-4.475, 2.326, 13.344], [-2.685, 0.0, 13.344], [-6.266, 4.651, 13.344], [-8.056, 6.976, 13.344], [-10.741, 3.488, 11.239], [-12.531, 5.814, 11.239], [-16.111, 3.488, 11.239], [-14.321, 1.163, 11.239], [-1.79, 5.814, 11.239], [-5.37, 3.488, 11.239], [-3.58, 1.163, 11.239], [-7.161, 5.814, 11.239], [-8.951, 1.163, 11.239], [-8.056, 3.488, 11.247], [-9.846, 5.814, 11.247], [-13.426, 3.488, 11.247], [-11.636, 1.163, 11.247], [-15.216, 5.814, 11.247], [-2.685, 3.488, 11.247], [-0.895, 1.163, 11.247], [-4.475, 5.814, 11.247], [-6.266, 1.163, 11.247], [-8.951, 4.651, 9.145], [-10.741, 0.0, 9.145], [-14.321, 4.651, 9.145], [-12.531, 2.326, 9.145], [0.0, 0.0, 9.145], [-3.58, 4.651, 9.145], [-1.79, 2.326, 9.145], [-5.37, 0.0, 9.145], [-7.161, 2.326, 9.145], [-6.266, 4.651, 9.144], [-8.056, 0.0, 9.144], [-11.636, 4.651, 9.144], [-9.846, 2.326, 9.144], [-13.426, 0.0, 9.144], [-0.895, 4.651, 9.144], [-15.216, 2.326, 9.144], [-2.685, 6.976, 9.144], [-4.475, 2.326, 9.144], [-7.161, 5.814, 7.049], [-8.951, 1.163, 7.049], [-12.531, 5.814, 7.049], [-10.741, 3.488, 7.049], [-14.321, 1.163, 7.049], [-1.79, 5.814, 7.049], [-16.111, 3.488, 7.049], [-3.58, 1.163, 7.049], [-5.37, 3.488, 7.049], [-4.475, 5.814, 7.047], [-6.266, 1.163, 7.047], [-9.846, 5.814, 7.047], [-8.056, 3.488, 7.047], [-11.636, 1.163, 7.047], [-15.216, 5.814, 7.047], [-13.426, 3.488, 7.047], [-0.895, 1.163, 7.047], [-2.685, 3.488, 7.047]]}}], "notes_on_the_results": {"notes": ["in the first cell, the atoms of the sheet's lowest plane lie from 1.86 to 2.55 Å over the contact's top plane, and the barriers are means over places that differ by up to 0.18 eV", "in the second cell, the atoms of the sheet's lowest plane lie from 1.88 to 2.55 Å over the contact's top plane, and the barriers are means over places that differ by up to 0.15 eV", "the sheet is polar, so its ionisation energy and affinity are those of the side that faces the contact; on the free sheet's far side the vacuum level differs from that side's by +1.36 eV, in r²SCAN", "in the slab's own method the sheet's conduction edge lies at −0.03 eV from the Fermi level, so with 0.1 eV of smearing electrons enter that band and hold the Fermi level there; the electron barrier uses HSE06's edge with its spin–orbit shift, which lies at +0.17 eV from that one", "a bond in the sheet has changed by over 10%, so the barriers only say where the free sheet's edges would lie"]}, "run_times": ["starting structure from the learned potential PET-MAD, 2 runs (130 to 148 atoms): 119 to 175 s each on 16 vCPUs (AMD EPYC, Intel Xeon).", "r²SCAN+rVV10 relaxation in our DFT code, 4 runs (130 to 148 atoms): 267 to 3,040 s each on 60 vCPUs (AMD EPYC).", "r²SCAN+rVV10 single point in our DFT code, 2 runs (130 to 148 atoms): 278 to 299 s each on 60 vCPUs (AMD EPYC).", "r²SCAN+rVV10 single points on the whole and its two parts in our DFT code, 2 runs (130 to 148 atoms): 343 to 729 s each on 60 vCPUs (AMD EPYC)."]}